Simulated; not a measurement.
{"formula": "In3SbS6", "space_group": "P2_1/m", "property": "surface energy and band edges", "of": {"face": "(1 0 1)", "termination": "half a plane of Sb, with 3 S at 1.43 Å beneath it as cut"}, "method": {"name": "r²SCAN+rVV10 on a slab, with HSE06 for the band edges that are marked so", "program": "dft", "known_error": "In our tests on ten faces, ionisation energies were on average 0.4 eV off in HSE06 and 0.8 in r²SCAN, and up to 1.1 and 1.7 too low (MgO), and seven faces' affinities 0.3 and 0.4 eV off on average, and up to 0.9 and 1.2; the surface energy is untested."}, "notes": ["The cut leaves half of one plane on each side, and a face that ends in a whole plane can have very different values.", "The slab is bare and stoichiometric. A learned potential (PET-OMat) chose its cut and starting positions, from which r²SCAN+rVV10 relaxed it, with its middle held. A reconstruction may have been missed.", "The values leave out spin–orbit coupling.", "The remaining notes are on the crystal's structure and ground state.", "The gap in r²SCAN+rVV10 is typically 20 to 30% too narrow, by our tests."], "caution": "Some of these results are doubtful; see the notes after them.", "structure": {"cell": {"a": 10.661, "b": 3.86, "c": 12.474, "beta": 116.49}, "sites": [["In", "2e", 0.0292, 0.25, 0.1329], ["In", "2e", 0.2212, 0.25, 0.7125], ["In", "2e", 0.6216, 0.25, 0.4696], ["Sb", "2e", 0.4109, 0.25, 0.0915], ["S", "2e", 0.0138, 0.25, 0.7531], ["S", "2e", 0.3505, 0.25, 0.3913], ["S", "2e", 0.475, 0.25, 0.7447], ["S", "2e", 0.6463, 0.25, 0.0896], ["S", "2e", 0.8345, 0.25, 0.4341], ["S", "2e", 0.8371, 0.25, 0.9185]], "relaxed_in": "r²SCAN+rVV10", "starting_structure": "a calculated one from the Alexandria database", "slab": {"atoms": 120, "thickness_A": 18.1, "surface_cell": {"a": 7.72, "b": 19.69, "gamma": 90.0}}}, "values": {"surface_energy_J_per_m2": 0.28, "ionisation_energy_eV": 5.83, "electron_affinity_eV": 3.98, "ionisation_energy_hse06_eV": 6.07, "electron_affinity_hse06_eV": 3.79, "gap_at_face_eV": 1.85, "tensile_surface_stress_averaged_over_directions_N_per_m": 0.2, "outer_atoms_move_out_from_slab_middle_A": {"Sb": -0.21}}, "ground_state": {"method": "r²SCAN+rVV10", "program": "dft", "energy_above_hull_meV_per_atom": 32, "magnetic_order": "none"}, "notes_on_the_results": {"notes": ["The cut breaks 6.6 Sb–S (2.52 to 2.82 Å) bonds per nm², besides 2.6 Sb–S (3.23 Å) contacts, for the two new faces together.", "Another cut of this face, which the learned potential puts about as low or lower, wasn't calculated to the end or failed a check."]}, "run_times": {"this_property": ["The learned potential PET-OMat, first guess at the structure, which DFT may not use (20 atoms): 10 s on 4 vCPUs (Intel Xeon).", "The learned potential PET-OMat, screening and relaxations of candidate slabs, 3 runs (at most 128 atoms): from 45 s (1 face) to 11 min (12 faces) on 16 vCPUs (AMD EPYC), summing to 13 min.", "r²SCAN+rVV10 single point, 13 runs: from 10 s (40 atoms, 24 k-points) to 3.4 min (120 atoms, 21 k-points, cell with vacuum) on 16 vCPUs (AMD EPYC), summing to 12 min.", "r²SCAN+rVV10 single point, 6 runs: from 11 s (20 atoms, 36 k-points) to 49 s (40 atoms, 12 k-points, cell with vacuum) on 4 vCPUs, summing to 2.5 min.", "r²SCAN+rVV10 relaxation in a fixed cell, 8 runs (cell with vacuum): from 19 s (20 atoms, 10 k-points, 8 steps) to 1.7 min (120 atoms, 3 k-points, 7 steps) on 16 vCPUs, summing to 8.2 min.", "r²SCAN+rVV10 single point with band energies, 4 runs (cell with vacuum): from 34 s (40 atoms, 12 k-points, bands at 21 k-points) to 2.3 min (120 atoms, 6 k-points, bands at 11 k-points) on 16 vCPUs (AMD EPYC), summing to 5.2 min.", "r²SCAN+rVV10 single point with band energies (20 atoms, 18 k-points, bands at 1 k-point): 11 s on 4 vCPUs (AMD EPYC).", "HSE06 single point with band energies (20 atoms, 18 k-points, bands at 4 k-points): 22 s on 16 vCPUs (AMD EPYC).", "HSE06 single point (80 atoms, 2 k-points, cell with vacuum): 84 min on 32 vCPUs (AMD EPYC).", "HSE06 single point, 2 runs (cell with vacuum): 4.8 min (20 atoms, 8 k-points) and 7.0 min (40 atoms, 4 k-points) on 16 vCPUs (AMD EPYC).", "Together these used 59 vCPU-hours.", "These runs were for 5 cuts of its faces together."]}}